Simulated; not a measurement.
{"formula": "ScInS3", "space_group": "P2_1/m", "property": "large polarons", "method": {"name": "r²SCAN+rVV10, by Fröhlich's model and Feynman's solution of it, from the band masses, the Born charges and the vibrations at Γ, with the response to a field in r²SCAN", "program": "dft", "known_error": "In our tests on six simple semiconductors and halides, the electrons' coupling lay within 20% of the value that follows from measurements in five (listed by Devreese, arXiv:cond-mat/0004497) and was half of it in CuCl (whose measured phonon we took from memory), and holes, edges of d or f bands and compounds of Pb, Bi or Po weren't tested."}, "notes": ["Spin–orbit coupling is left out. Where an edge is made of the levels of In, other than s levels, it can change that carrier's mass severalfold, and the other values change with the mass.", "Masses are in electron masses, at the polar phonons' energy from each band edge, and α is the Fröhlich coupling. The model leaves out short-range forces, which can trap a carrier whatever its α.", "Here k is in the reciprocal vectors of the cell that is given.", "The remaining notes are on the crystal's structure and ground state.", "The gap in r²SCAN+rVV10 is typically 20 to 30% too narrow, by our tests."], "caution": "The crystal's structure or ground state is in some doubt; see the notes after the results.", "structure": {"cell": {"a": 6.499, "b": 3.853, "c": 9.941, "beta": 99.94}, "sites": [["Sc", "2e", 0.0118, 0.25, 0.1623], ["In", "2e", 0.5109, 0.25, 0.702], ["S", "2e", 0.1509, 0.25, 0.7251], ["S", "2e", 0.3126, 0.25, 0.3809], ["S", "2e", 0.7738, 0.25, 0.9316]], "relaxed_in": "r²SCAN+rVV10", "starting_structure": "a calculated one from the Alexandria database"}, "values": {"electron_frohlich_coupling": 2.17, "electron_polaron_binding_meV": 73, "electron_polaron_mass_m_e": 1.5, "hole_frohlich_coupling": 1.9, "hole_polaron_binding_meV": 67, "hole_polaron_mass_m_e": 1.3, "mean_longitudinal_polar_phonon_meV": 33}, "ground_state": {"method": "r²SCAN+rVV10", "program": "dft", "energy_above_hull_meV_per_atom": 77, "magnetic_order": "none"}, "notes_on_the_results": {"notes": ["ε∞ is 5.96 and ε₀ is 15.2, and 1/ε∞ − 1/ε₀, as a mean over directions, is 0.0989. The longitudinal polar modes that screen most lie between 11 and 51 meV. One mean stands for them only roughly.", "Electrons, at a point near k = (0.5, 0.43, 0): the conductivity mass is 0.95, and α uses ⟨√m⟩² = 1.0. Summed over the polar modes, α is 2.17, and with a mean phonon of 33 meV the length √(ħ/2mω) is 10.6 Å. The polaron is bound by 73.0 meV, and its mass is 1.5. By direction and band, the masses run from about 0.61 to 2.3 or more, so one mass stands for them only roughly. Another valley at a point near k = (0.04, 0, −0.01), 0.07 eV further from the gap, is left out.", "Holes, at Γ: the conductivity mass is 0.70, and α uses ⟨√m⟩² = 0.94. Summed over the polar modes, α is 1.90, and with a mean phonon of 34 meV the length √(ħ/2mω) is 10.8 Å. The polaron is bound by 67.2 meV, and its mass is 1.3. With the band's anisotropy, the coupling is taken to add to the polaron's mass as α = 2.99 would in a round band. By direction and band, the masses run from about 0.27 to 2.5 or more, so one mass stands for them only roughly.", "The remaining notes are on the crystal's structure and ground state.", "Another structure of this formula, one from Alexandria in space group Cmc2_1, lies 24 meV per atom below the crystal."]}, "run_times": {"this_property": ["r²SCAN+rVV10 finite-difference Γ-point phonons with their ground state (10 atoms, 60 k-points): 52 s on 16 vCPUs (AMD EPYC).", "r²SCAN DFPT permittivity and Born charges with their ground state (10 atoms, 60 k-points, further k-points of its own for the field's response): 26 s on 16 vCPUs (AMD EPYC).", "r²SCAN+rVV10 single point with band energies, 2 runs (10 atoms, 36 k-points): 7 s (bands at 105 k-points) and 10 s (bands at 196 k-points) on 16 vCPUs (AMD EPYC).", "r²SCAN+rVV10 single point with band energies, 2 runs (10 atoms, 36 k-points, bands at 10 k-points): 7 to 10 s each on 4 vCPUs (AMD EPYC).", "Together these used 26 vCPU-minutes."]}}